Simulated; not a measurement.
{"material": "monolayer Bi₂Se₃ on Td-MoTe₂", "family": "contacts to monolayer semiconductors", "design": {"channel": "Bi2Se3", "contact": "Td-MoTe2", "face": null}, "system": "monolayer Bi₂Se₃ on Td-MoTe₂", "channel": "Bi₂Se₃", "contact": "Td-MoTe₂", "contact_structure": "Td, of 1T′ sheets", "contact_face": "(001)", "method": "One unstrained sheet on a slab of the contact, relaxed in r²SCAN+rVV10 by our DFT code, with 0.1 eV of Gaussian smearing, from a structure that the learned potential PET-MAD had chosen and relaxed. The Fermi level and the electrostatic potential are from r²SCAN+rVV10 single points in our DFT code. The work of separation is from r²SCAN+rVV10 single points on the whole and its two parts, in our DFT code. The free sheet's HSE06 band edges, from our DFT code, with spin–orbit shifts from HSE06 runs with and without the coupling in our DFT code, are placed by the electrostatic potential at the sheet's innermost atoms. The values are the cells' weighted mean. The check against measurements used spin–orbit shifts from r²SCAN+rVV10 in VASP, and wasn't repeated with the shifts that are used here.", "check_against_measurements": {"summary": "Against published spectra of 18 monolayers on clean conductors (such as those of Bruix et al.), hole barriers were 0.20 eV off (root mean square, and 0.64 at worst), and the change from one channel to another 0.13 eV off, while three monolayer transistors' electron barriers (Xing et al. and Liu et al.) were 0.16 to 0.63 eV under the calculated ones. The change from one contact to another is much less sure: in those spectra it was 0.23 eV off, no better than predicting no change (0.20), and in devices, mostly of thicker flakes that were calculated as one sheet, it was 0.34 eV off against 0.42, a gain that rests on one laboratory's series, with only 5 of 14 large calculated changes measured at half their size or more. One more measured contact gave no result, as its relaxation didn't settle. A later comparison, with one spectrum each of MoSSe, WSSe, PtTe₂, phosphorene, arsenene and PbI₂ (such as that of Sakano et al.), was worse: their hole barriers were 0.38 eV off (0.73 for phosphorene), and a change of channel 0.41 eV, against 0.73 for predicting none. Beyond those, only the dichalcogenides of Mo and W, PtSe₂, InSe and GaSe were compared. The other properties, the metallic compounds and most of the other contacts weren't.", "properties": {"electron barrier": {"bar": "missed, with an error of 0.23 eV in a change of contact in spectra, against 0.20 for predicting no change, though it met the bar in devices and, over all the spectra, for a change of channel", "least_change_taken_as_resolved": "0.45 eV"}, "hole barrier": {"bar": "missed, with an error of 0.23 eV in a change of contact in spectra, against 0.20 for predicting no change, though it met the bar in devices and, over all the spectra, for a change of channel", "least_change_taken_as_resolved": "0.45 eV"}}, "failed": {"a barrier's change between two contacts, against spectra": "an error in a change of 0.23 eV, against a bar of 0.40 and 0.20 for predicting no change, though it beat that against devices"}}, "limits": "This is an ideal, clean and static contact to an undoped sheet, unlike a metal that is evaporated straight onto one. The free sheet's edges are moved rigidly, which leaves out the contact's screening of the gap and the mixing of their states. Barriers read from transistors can be far lower. Only pure Fe, Co and Ni have spin, and no charge density wave is looked for, though a contact's free top layer can relax into one. The sheet can shift one thin slab's work function by up to about 0.3 eV.", "caution": "Some of these results are doubtful; see the notes after them.", "definitions": "The electron barrier is the sheet's conduction edge less the Fermi level, and the hole barrier the Fermi level less its valence edge. The spacing is between the two facing planes of atoms. The work of separation parts the two without letting either relax.", "free_sheet": {"structure": "quintuple layer", "lattice_A": [4.129, 4.129], "ionisation_energy_eV": 6.283, "electron_affinity_eV": 5.511}, "values": {"electron_barrier_eV": -0.533, "hole_barrier_eV": 1.305, "work_function_of_slab_underside_eV": 4.83, "vacuum_level_change_on_adding_sheet_eV": 0.158, "rigid_work_of_separation_J_per_m2": 0.27, "spacing_between_outer_planes_A": 3.219}, "cells": [{"contact_thickness": "2 layers", "contact_strains": [0.024, -0.0202], "area_A2": 44.3, "weight": 1, "values": {"electron_barrier_eV": -0.533, "hole_barrier_eV": 1.305, "work_function_of_slab_underside_eV": 4.83, "vacuum_level_change_on_adding_sheet_eV": 0.158, "rigid_work_of_separation_J_per_m2": 0.27, "spacing_between_outer_planes_A": 3.219}, "largest_force_eV_per_A": 0.014, "structure_from_learned_potential": {"cell_A": [[0.0, 7.152, 0.0], [-6.194, -3.576, 0.0], [0.0, 0.0, 35.454]], "symbols": ["Bi", "Bi", "Se", "Se", "Se", "Bi", "Bi", "Se", "Se", "Se", "Bi", "Bi", "Se", "Se", "Se", "Te", "Te", "Te", "Te", "Mo", "Mo", "Mo", "Mo", "Te", "Te", "Te", "Te", "Te", "Te", "Te", "Te", "Mo", "Mo", "Mo", "Mo", "Te", "Te", "Te", "Te"], "positions_A": [[-4.192, 5.356, 26.902], [-2.127, 6.567, 23.015], [-4.186, 7.75, 24.939], [-4.182, 5.37, 21.428], [-2.124, 6.55, 28.454], [-0.063, 5.355, 26.898], [2.022, 6.563, 23.004], [-0.053, 7.732, 24.939], [-0.06, 5.356, 21.487], [2.006, 6.55, 28.453], [-2.129, 8.932, 26.901], [-0.056, 10.114, 23.015], [-2.124, 11.325, 24.936], [-2.104, 8.944, 21.422], [-0.059, 10.126, 28.454], [0.264, 0.01, 18.292], [0.283, 3.554, 18.321], [-2.788, 5.342, 17.748], [-2.823, 1.783, 17.674], [-0.327, 5.329, 16.37], [-0.352, 1.804, 16.331], [-4.321, 3.622, 16.127], [-4.309, -0.079, 16.139], [-1.852, -0.034, 14.807], [-1.864, 3.587, 14.784], [-4.909, 1.77, 14.216], [-4.95, -1.799, 14.141], [-1.796, 5.364, 11.119], [-1.796, 1.788, 11.119], [-4.923, 3.576, 10.511], [-4.923, 0.0, 10.511], [-1.162, 0.0, 9.162], [-1.162, 3.576, 9.162], [-3.391, -1.788, 8.953], [-3.391, 1.788, 8.953], [-5.822, 1.788, 7.568], [-5.822, -1.788, 7.568], [-2.766, 0.0, 7.0], [-2.766, 3.576, 7.0]]}, "structure_after_dft": {"cell_A": [[0.0, 7.152, 0.0], [-6.194, -3.576, 0.0], [0.0, 0.0, 35.454]], "symbols": ["Bi", "Bi", "Se", "Se", "Se", "Bi", "Bi", "Se", "Se", "Se", "Bi", "Bi", "Se", "Se", "Se", "Te", "Te", "Te", "Te", "Mo", "Mo", "Mo", "Mo", "Te", "Te", "Te", "Te", "Te", "Te", "Te", "Te", "Mo", "Mo", "Mo", "Mo", "Te", "Te", "Te", "Te"], "positions_A": [[-4.187, 5.362, 26.892], [-2.129, 6.563, 23.014], [-4.186, 7.751, 24.951], [-4.187, 5.365, 21.434], [-2.123, 6.553, 28.447], [-0.056, 5.359, 26.894], [2.016, 6.563, 23.006], [-0.055, 7.735, 24.948], [-0.068, 5.355, 21.477], [2.008, 6.552, 28.446], [-2.123, 8.936, 26.891], [-0.058, 10.116, 23.016], [-2.124, 11.322, 24.945], [-2.111, 8.94, 21.432], [-0.056, 10.127, 28.448], [0.258, 0.004, 18.231], [0.258, 3.563, 18.228], [-2.793, 5.361, 17.651], [-2.805, 1.783, 17.637], [-0.337, 5.362, 16.296], [-0.344, 1.782, 16.284], [-4.312, 3.578, 16.07], [-4.313, -0.011, 16.069], [-1.854, -0.008, 14.736], [-1.853, 3.575, 14.738], [-4.917, 1.783, 14.131], [-4.917, -1.794, 14.125], [-1.796, 5.364, 11.171], [-1.796, 1.788, 11.171], [-4.923, 3.576, 10.563], [-4.923, 0.0, 10.563], [-1.162, 0.0, 9.232], [-1.162, 3.576, 9.232], [-3.391, -1.788, 9.006], [-3.391, 1.788, 9.006], [-5.822, 1.788, 7.651], [-5.822, -1.788, 7.651], [-2.766, 0.0, 7.071], [-2.766, 3.576, 7.071]]}}], "notes_on_the_results": {"notes": ["in the slab's own method the sheet's conduction edge lies at −0.03 eV from the Fermi level, so with 0.1 eV of smearing electrons enter that band and hold the Fermi level there; the electron barrier uses HSE06's edge with its spin–orbit shift, which lies at −0.51 eV from that one", "a negative electron barrier means that there is none, and its size is overstated, by up to 0.51 eV, since in the slab's own method, which has no spin–orbit coupling, that band begins to fill so much later"]}, "run_times": ["starting structure from the learned potential PET-MAD (39 atoms): 37 s on 16 vCPUs (AMD EPYC).", "r²SCAN+rVV10 relaxation in our DFT code (39 atoms): 725 s on 16 vCPUs (AMD EPYC).", "r²SCAN+rVV10 single point in our DFT code (39 atoms): 269 s on 16 vCPUs (AMD EPYC).", "r²SCAN+rVV10 single points on the whole and its two parts in our DFT code (39 atoms): 90 s on 16 vCPUs (AMD EPYC).", "HSE06 run on the free sheet of Bi₂Se₃ for its spin–orbit shifts, without the coupling, started from r²SCAN, in our DFT code (5 atoms): 58 s on 16 vCPUs (Intel Xeon).", "HSE06 run on the free sheet of Bi₂Se₃ for its spin–orbit shifts, with the coupling, started from r²SCAN, in our DFT code (5 atoms): 725 s on 16 vCPUs (Intel Xeon)."]}